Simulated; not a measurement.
{"formula": "Ba2CoCuN", "space_group": "P4/mmm", "property": "magnetocrystalline anisotropy and orbital moments", "method": {"name": "r²SCAN with spin–orbit coupling, in the projected form, by second variation, summed by tetrahedra", "program": "dft", "known_error": "On 20 ferromagnetic metals in our tests, given their measured structures and orders, it had the measured easy direction for 16 and the anisotropy constant within a factor of two for 10, but another order can reverse its sign. r²SCAN has no unique form for spins that can tilt. On 60 random magnets with small cells, in the DFT code but with smearing, older PAW data and coarser k-meshes, the spin–orbit part in its multicollinear form, which we trust less, differed from the projected form's by a median of 21%, and had the other sign for 6. In the projected form, second variation came within 10% of self-consistent runs for 56 of the 58 of those that had both."}, "notes": ["The anisotropy is for 0 K, and includes the dipolar energy. We haven't tested the orbital moments against measurements.", "The remaining notes are on the crystal's structure and ground state.", "r²SCAN can give a metal moments that are too large, or that the real one lacks, and can choose the wrong order.", "r²SCAN puts the magnetic metals Cr, Fe and Co too low in energy beside many of their compounds, so this crystal's energy above the hull may be too high."], "structure": {"cell": {"a": 5.723, "c": 3.559}, "sites": [["Ba", "2e", 0, 0.5, 0.5], ["Co", "1a", 0, 0, 0], ["Cu", "1c", 0.5, 0.5, 0], ["N", "1b", 0, 0, 0.5]], "relaxed_in": "r²SCAN", "starting_structure": "a calculated one from the Alexandria database"}, "values": {"anisotropy_constant_MJ_per_m3": -0.47, "anisotropy_energy_meV_per_magnetic_atom": -0.34, "easy_plane_at_right_angles_to": "c", "direction_is_clear_of_the_k_point_error": true, "orbital_moments_μB": {"spins along c": {"Co": 0.036}, "spins along a": {"Co": 0.067}}}, "ground_state": {"method": "r²SCAN", "program": "dft", "energy_above_hull_meV_per_atom": 83, "magnetic_order": "antiferromagnetic"}, "notes_on_the_results": {"notes": ["In the calculated order, spins are opposed in all of the Co–Co pairs at 3.56 Å. The real crystal's pattern can be another.", "Spin–orbit coupling is added to the collinear state by second variation. In r²SCAN the spin moments within atomic spheres are Co ±1.37 μB.", "The spins lie in the plane at right angles to c. Along c they cost 0.340 meV per magnetic atom more, so K = −0.47 MJ/m³, to within about 0.01 from the k-points and how they are summed.", "In meV per magnetic atom, the energy along a less that along c is made of −0.325 from spin–orbit coupling in second variation with smearing, −0.009 from removing the smearing and −0.007 from the dipolar fields between the atoms (without a sample's shape). Half the change in each element's spin–orbit energy is Ba +0.000, Co −0.318, Cu +0.005, N −0.014. That splits what two elements cause together equally between them, and would add up to the first part if second order were exact.", "Orbital moments are means over a site's atoms, projected on orthogonalised (Löwdin) atomic orbitals, in second variation, and positive where parallel to the atom's spin.", "The dipolar part is summed over the spin density of the run without spin–orbit coupling. It leaves out each atom's field on itself, taking an atom to be all the points that lie nearest to it.", "In its projected form, r²SCAN sees the spin density only along the direction that is being tested, so a tilt of the spins away from that direction has no exchange field.", "The finest k-mesh has 1,728 points. The directions' energies are summed on it by tetrahedra, which have no smearing but converge more slowly with the k-mesh. The density, the spin and orbital moments and the elements' shares have a Gaussian smearing of 0.1 eV. The PAW data and the cutoff, of 561 eV, are the defaults of the DFT code."]}, "run_times": {"this_property": ["r²SCAN single point (10 atoms, 216 k-points, spin-polarised): 37 s on 4 vCPUs (Intel Xeon).", "NumPy and SciPy, dipolar sum over the spin density: 9 s on 4 vCPUs (Intel Xeon).", "r²SCAN single point with force-theorem magnetic anisotropy, continued from the converged state (10 atoms, 216 k-points, 1,728-point k-mesh for the non-self-consistent bands, spin-polarised): 7.0 min on 4 vCPUs (Intel Xeon).", "Together these used 31 vCPU-minutes."]}}